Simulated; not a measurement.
{"formula": "Bi1.722Au0.278Se3", "space_group": "R-3m", "property": "random alloy", "of": {"alloy": "(Bi1-xAux)2Se3", "x": 0.139}, "method": {"name": "r²SCAN+rVV10 on a special quasirandom cell of 90 atoms, at 0 K and without the entropy of mixing; the gap is HSE06's without spin–orbit coupling, self-consistent on one k-point, plus what a dense mesh adds in the end members, and with degenerate band edges averaged", "program": "The DFT code (the second only in the runs whose times name it), and icet 4.0 for the arrangement", "known_error": "We have no test on such alloys, and in our tests on seven alloys with a gap and no moments, whose interaction parameters were between 0 and 0.25 eV, those lay 0.03 eV from measured or fitted values on average, usually above."}, "notes": ["The distances are means over each shared site's 6 nearest atoms.", "The formation energy is relative to rhombohedral Bi, fcc Au and trigonal Se.", "Our list of phases has no other structure of this formula, so none was compared."], "structure": {"cell": {"a": 4.112, "c": 29.295}, "sites": [[{"Bi": 0.861, "Au": 0.139}, "6c", 0, 0, 0.3986], ["Se", "3a", 0, 0, 0], ["Se", "6c", 0, 0, 0.2157]], "relaxed_in": "r²SCAN+rVV10", "starting_structure": "one between the relaxed Bi2Se3 and Au2Se3, both begun in the structure of Bi2Se3, which is a measured one from the Crystallography Open Database"}, "values": {"band_gap_eV": null, "end_members_gaps_in_this_structure_eV": {"Bi2Se3": 0.82}, "mixing_energy_meV_per_atom": 38.1, "interaction_parameter_eV_per_shared_site": 0.796, "formation_energy_eV_per_atom": -0.334, "density_g_per_cm3": 7.57, "volume_Å3_per_atom": 28.58, "volume_above_vegards_law_percent": 3.0, "mean_nearest_neighbour_distances_Å": {"Bi–Se": 2.97, "Au–Se": 2.77}}, "ground_state": {"method": "r²SCAN+rVV10", "program": "dft", "energy_above_hull_meV_per_atom": 54}, "notes_on_the_results": {"notes": ["Its gap in HSE06 has no value. A band edge is unlike the end members', and varies so much between k-points that the gap can only be estimated. By HSE06's levels, and the semilocal ones at further k-points, it's about 0.4 eV or less.", "By a learned potential, Au2Se3 would distort in this structure and gain 59 meV per atom. Its energy and volume leave that out, while the alloy's cell was free to distort, so the mixing energy may be too low, and the departure from Vegard's law may be the distortion's.", "Among measured and predicted phases the hull is of Bi2Se3 (R-3m), AuSe (C2/m) and Se, and lies 16 meV per atom below the end members in this structure, from which the mixing energy is taken.", "Neither end member was found to have moments. The cell was relaxed without spin. It was then started from 3 μB on each Au, all parallel, with its atoms held and on its relaxation's k-points, and the spins died away. No other start was tried.", "The structure is the supercell's average, in Bi2Se3's symmetry, and the atoms lie up to 0.79 Å from its sites. A learned potential took the relaxation's first steps, and DFT finished it."]}, "run_times": {"this_property": ["r²SCAN+rVV10 single point, 14 runs: from 5 s (5 atoms, 100 k-points) to 68 s (5 atoms, 432 k-points, spin-polarised, light settings) on 4 vCPUs, summing to 5.2 min.", "r²SCAN+rVV10 single point, 2 runs (10 atoms, 196 k-points, spin-polarised, light settings): 21 to 23 s each on 16 vCPUs (Intel Xeon).", "r²SCAN+rVV10 relaxation, 4 runs (5 atoms): from 38 s (196 k-points, 5 steps) to 64 s (400 k-points, 9 steps) on 4 vCPUs, summing to 3.4 min.", "r²SCAN+rVV10 relaxation, 3 runs: from 23 s (5 atoms, 338 k-points, 6 steps) to 65 min (90 atoms, 2×2×2 k-mesh, 7 steps) on 16 vCPUs, summing to 65 min.", "r²SCAN+rVV10 single point with band energies, 3 runs (5 atoms): from 9 s (200 k-points, bands at 7 k-points) to 11 s (18 k-points, bands at 12 k-points) on 4 vCPUs, summing to 31 s.", "r²SCAN+rVV10 single point with band energies, 2 runs: 8 s (5 atoms, 400 k-points, bands at 276 k-points) and 19 min (90 atoms, 1 k-point, bands at 10 k-points) on 16 vCPUs (Intel Xeon).", "r²SCAN+rVV10+SOC single point with band energies, 2 runs (5 atoms): 25 s (100 k-points, bands at 9 k-points) and 36 s (18 k-points, bands at 12 k-points) on 4 vCPUs (Intel Xeon).", "r²SCAN+rVV10+SOC single point with band energies (90 atoms, 1 k-point, bands at 1 k-point): 41 min on 32 vCPUs (Intel Xeon).", "The learned potential PET-MAD, first guess at the structure, which DFT may not use (5 atoms): 11 s on 4 vCPUs (AMD EPYC).", "The learned potential PET-MAD, relaxations of the shaken end members, with the choice of their supercell (90 atoms): 1.9 min on 4 vCPUs (AMD EPYC).", "HSE06 single point with band energies, 3 runs (5 atoms, bands at 12 k-points): from 88 s (121 k-points) to 1.9 min (196 k-points) on 16 vCPUs (AMD EPYC), summing to 4.8 min.", "icet and the learned potential PET-MAD, search for a special quasirandom structure, and its relaxation to start DFT from (90 atoms): 2.0 min on 4 vCPUs (AMD EPYC).", "r²SCAN+rVV10 single point, 2 runs (90 atoms, 2×2×2 k-mesh): 2.2 min and 3.5 min (spin-polarised) on 16 vCPUs (Intel Xeon).", "HSE06 single point with unfolded bands (90 atoms, 1 k-point, bands at 3 k-points): 53 min on 32 vCPUs (AMD EPYC).", "Together these used 77 vCPU-hours.", "Of these, the runs added for a random alloy's supercell used 77 vCPU-hours.", "Its runs, timed or not, include those on its pure end members."]}}